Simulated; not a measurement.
{"formula": "Cs3BiO3", "space_group": "P2_13", "property": "lattice thermal conductivity", "of": {"temperature_K": 600}, "method": {"name": "the phonons' Boltzmann equation with three-phonon, four-phonon and isotope scattering, and wave-like tunnelling between branches, on forces from r²SCAN+rVV10", "program": "The DFT code, phono3py 4.13 and FourPhonon 1.3, with our own scripts for the force constants", "known_error": "In our tests near 300 K, some in PBEsol, crystals that were too anharmonic for this method or had imaginary modes came out at 0.3 to 4 times the measured value."}, "notes": ["The crystal is taken as perfectly ordered, and any mixing of its elements on one kind of site, as in a solid solution, would usually lower the conductivity, and greatly if their masses differ widely.", "An element's sites are numbered in the order in which the structure lists them.", "Wavevectors q are in the reciprocal axes of the conventional cell.", "The vibrations are calculated without spin–orbit coupling, which can shift them with such heavy atoms.", "The remaining notes are on the crystal's structure and ground state.", "Without spin–orbit coupling, a wide gap in r²SCAN+rVV10 of an oxide of Bi is typically within about 10% of the measured edge of absorption."], "caution": "Some of these results are doubtful; see the notes after them.", "structure": {"cell": {"a": 9.126}, "sites": [["Cs", "4a", 0.0289, 0.0289, 0.0289], ["Cs", "4a", 0.532, 0.532, 0.532], ["Cs", "4a", 0.7716, 0.7716, 0.7716], ["Bi", "4a", 0.2607, 0.2607, 0.2607], ["O", "12b", 0.0385, 0.255, 0.2979]], "relaxed_in": "r²SCAN+rVV10", "starting_structure": "a calculated one from the Materials Project"}, "values": {"conductivity_W_per_m_K": null}, "ground_state": {"method": "r²SCAN+rVV10", "program": "dft", "energy_above_hull_meV_per_atom": 0, "magnetic_order": "none"}, "notes_on_the_results": {"notes": ["The conductivity isn't settled, since in displacements as large as thermal motion's at 600 K the cubic forces are 33.6% of the harmonic ones, and we trust force constants of the lattice at rest only up to 30%. The fitted force constants give no imaginary phonon.", "Its phonons' widths are on average 11.5% of their frequencies, where we trust this perturbation theory only up to 8%. Without four-phonon scattering, whose calculated rates are unsure once they are so high, the mean width would be 5.8%. The solution itself came to 0.45 W/(m K), as a mean over directions. That and the figures below may be far off, and count as no values. In our tests, crystals that were too anharmonic mostly came out at 0.4 to 0.9 times their measured conductivities, but CuI at 4 times. The force constants were fitted to the forces in 50 randomly displaced supercells, with Born charges found by perturbation theory with r²SCAN.", "The heat capacity is 1.48 MJ/(m³ K). In displacements as large as classical thermal motion's, the cubic forces are 34% of the harmonic ones. The strongest bonds set that figure, which says little of a loosely held atom. Over all the modes, most of which carry little heat, the phonons' widths are on average 11.5% of their frequencies, and would be 5.8% without four-phonon scattering. Four-phonon collisions make 26% of the scattering of those that carry the heat.", "Half of the heat is carried by phonons below 19 cm⁻¹, and nine tenths below 59, in a spectrum that reaches 607 and whose widest gap runs from 296 to 513. Half is carried by free paths of over 8.1 nm, in modes that hold 0.69% of the heat capacity. Half is carried by phonons that are faster than 1.2 km/s, and half by those that live longer than 5.5 ps. These medians follow whichever modes still carry the heat, so more scattering can raise them.", "By frequency, in steps of 10 cm⁻¹ from zero, the shares of the heat are 12, 41, 27, 7, 2, 2, 3, 1 and 1%, with 5% above 90. By branch, counted from the lowest at each wavevector, the first 6 carry 26, 25, 27, 5, 2 and 1%, and the other 78 together 14%.", "These are the 8 modes with the largest shares of the heat on this mesh of 125 wavevectors, each with its number of equivalent wavevectors, its frequency, speed and lifetime, and their joint share: branch 3 at q = (1/5, 0, 0), ×6, 16 cm⁻¹, 2.1 km/s, 14 ps, 12.3%; branch 3 at q = (1/5, 1/5, 0), ×12, 24 cm⁻¹, 2.0 km/s, 5.6 ps, 8.5%; branch 2 at q = (1/5, 0, 0), ×6, 10 cm⁻¹, 1.4 km/s, 18 ps, 7.2%; branch 1 at q = (1/5, 0, 0), ×6, 10 cm⁻¹, 1.3 km/s, 19 ps, 7.0%; branch 2 at q = (1/5, 1/5, 0), ×12, 14 cm⁻¹, 1.3 km/s, 10 ps, 6.1%; branch 1 at q = (1/5, 1/5, 0), ×12, 10 cm⁻¹, 1.0 km/s, 13 ps, 4.9%; branch 2 at q = (2/5, 1/5, 1/5), ×24, 23 cm⁻¹, 1.2 km/s, 4.1 ps, 3.5%; branch 1 at q = (1/5, 1/5, 1/5), ×8, 14 cm⁻¹, 1.2 km/s, 8.2 ps, 2.6%. The modes nearest Γ also stand for the longer waves that the mesh misses, so their shares, and those of the lowest frequencies, depend on the mesh. The four-phonon rates are sampled at random, so the lifetime and share of a mode that is scattered mostly that way can be far off.", "It would be 19% higher without four-phonon scattering, the same with one isotope of each element, and the same by relaxation times. Tunnelling between modes gives 50% of it, or 0.23 W/(m K), which is left out of the shares of the heat above. Our own correction for the longest sound waves, which phono3py's mesh samples poorly, gives 10% of the conductivity. In grains of 100 nm, whose walls scatter every phonon, it is 0.42 W/(m K), or 93% as much. That includes 0.23 W/(m K) of tunnelling, which was calculated again with the walls' scattering added to the modes' widths. Of the heat in those grains, tunnelling aside, half is carried below 20 cm⁻¹ and nine tenths below 64, and the lowest three branches carry 75%. Tunnelling isn't calculated again for the mean values without four-phonon scattering and with one isotope of each element, but is held at 0.23 W/(m K).", "By the fitted force constants, the lowest optical mode at Γ is 36 cm⁻¹, with 54% of its kinetic energy on Cs (34% on Cs3 and 11% on Cs1) and 39% on Bi; and the lowest mode of the waves that double the cell, at M, is 22 cm⁻¹, with 61% of its kinetic energy on Cs (24% on Cs3 and 19% on Cs1) and 31% on Bi. Under 40 cm⁻¹ the fit can be off by tens of cm⁻¹, and can hide a weak instability. A mode can be low because its atoms are heavy, so these shares needn't show which atom is held most loosely.", "At 600 K its phonons are strongly damped. Heat then also shifts their frequencies, which is left out, and can change the value by a third or more.", "A separate calculation of its harmonic spectrum, by frozen waves, found no imaginary mode at its own wavevectors.", "The remaining notes are on the crystal's structure and ground state.", "Learned potentials relaxed some other structures of this formula and put them higher, and DFT didn't calculate them, so one may still be lower."]}, "run_times": {"this_property": ["Drawing of randomly displaced supercells: 2 s on 4 vCPUs (AMD EPYC).", "r²SCAN+rVV10 single point, 54 runs: from 9 s (84 atoms, 1 k-point) to 65 s (140 atoms, 4 k-points) on 16 vCPUs (AMD EPYC), summing to 22 min.", "r²SCAN DFPT permittivity and Born charges with their ground state (28 atoms, 3×3×3 k-mesh, further k-points of its own for the field's response): 28 s on 16 vCPUs (AMD EPYC).", "phono3py and FourPhonon, phonon Boltzmann transport with three-phonon scattering and randomly sampled four-phonon processes, after a fit of force constants to given forces (28 atoms, 125 three-phonon q-points): 3.9 min on 16 vCPUs (AMD EPYC).", "Together these used 7.1 vCPU-hours."]}}